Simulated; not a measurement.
{"formula": "MnInZrS3", "space_group": "Cmcm", "property": "lattice thermal conductivity", "of": {"temperature_K": 300}, "method": {"name": "harmonic phonons by finite displacements in r²SCAN", "program": "Our DFT code for the forces and phonopy 4.13 for the interpolation, with our own scripts for the force constants and sums", "known_error": "In our tests of r²SCAN, 11 of 136 crystals with a measured structure had an imaginary mode, and in 7 crystals whose lowest mode was at 20i to 73i cm⁻¹, VASP's lay within 9 cm⁻¹ of it."}, "notes": ["The electrons are smeared by 0.15 eV, which weakens any anomaly that comes from the Fermi surface.", "The k-points can move a metal's low modes far: in our tests a denser mesh raised one by half in one metal, and made a large imaginary one real in another.", "Wavevectors q are in the reciprocal axes of the conventional cell.", "The remaining notes are on the crystal's structure and ground state.", "Without a U, r²SCAN can turn an insulating sulfide or selenide with moments into a metal, as r²SCAN did GaV₄S₈ in our tests, though most such metals had no gap in HSE06 either.", "r²SCAN can give a metal moments that are too large, or that the real one lacks, and can choose the wrong order."], "structure": {"cell": {"a": 3.743, "b": 13.79, "c": 10.04}, "sites": [["Mn", "4c", 0, 0.4384, 0.25], ["In", "4c", 0, 0.7294, 0.25], ["Zr", "4a", 0, 0, 0], ["S", "4c", 0, 0.0507, 0.25], ["S", "8f", 0, 0.3708, 0.0361]], "relaxed_in": "r²SCAN", "starting_structure": "a calculated one from the Alexandria database"}, "values": {"conductivity_W_per_m_K": null}, "ground_state": {"method": "r²SCAN", "program": "our DFT code", "energy_above_hull_meV_per_atom": 88, "magnetic_order": "antiferromagnetic"}, "notes_on_the_results": {"notes": ["No conductivity was calculated, since the Boltzmann equation needs every phonon to be real.", "There are imaginary modes at 4 of the 6 wavevectors that were calculated. The lowest calculated mode is 23i cm⁻¹ at q = (1/2, 1/2, 0). It has 99% of its kinetic energy on In, and moves the atoms mostly along c. In moves furthest. So in r²SCAN the crystal would distort at 0 K, but that functional can invent such a mode in a magnetic metal. In our test it gave a stable ferromagnet (hcp Co) a mode of about 250i cm⁻¹ in two codes, where PBEsol has a real one at 266 cm⁻¹."]}, "run_times": {"this_property": ["Our DFT code, r²SCAN single point, 99 runs (spin-polarised): from 17 s (24 atoms, 160 k-points) to 6.0 min (48 atoms, 192 k-points) on 16 vCPUs, summing to 4.5 h.", "phonopy, phonon spectrum and thermal properties from given force constants (12 atoms): 2 s on 4 vCPUs (Intel Xeon).", "phonopy, phonon density of states from given force constants (12 atoms): 1 s on 4 vCPUs (Intel Xeon).", "Together these used 72 vCPU-hours."]}}